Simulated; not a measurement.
{"formula": "Ti2Rh3Pt3", "space_group": "Pmmm", "property": "relaxed structure and formation energy", "method": {"name": "r²SCAN", "program": "dft", "known_error": "On alloys and other crystals with few anions or none in our tests, it missed measured formation enthalpies by 0.05 eV per atom and volumes by 1.5% on average. Its competing phases and elements may have used any of our builds. Put on one zero, their energies agreed within 0.13 meV per atom in nine of ten, but about one magnetic run in fifty ended in another state."}, "notes": ["A learned potential took the relaxation's first steps, and DFT finished it. No distortion of lower symmetry was looked for, except any that an order of spins or orbitals brings, so the crystal may be unstable against one.", "The values with spin–orbit coupling rest on a further run, with no atom moved. All the others leave it out.", "The hull is built from a list of measured and predicted phases of these elements, in the same method. Most of those were relaxed by a learned potential and then loosely by DFT, which in a few left the potential's cell as it was.", "In our tests the cohesive energies of 22 transition metals missed by 0.4 eV per atom on average, and a compound carries its elements' errors in proportion.", "The states at the Fermi level are averaged over about 0.1 eV.", "A label such as Rh1 counts that element's sites, in the structure's order.", "The formation energy is relative to ω-Ti (lower in r²SCAN than its usual form), fcc Rh and fcc Pt.", "Our list of phases has no other structure of this formula, so none was compared."], "values": {"formation_energy_eV_per_atom": -0.861, "energy_above_hull_meV_per_atom": 0, "cohesive_energy_eV_per_atom": 6.2, "band_gap_eV": 0.0, "states_at_fermi_level_per_eV_per_atom": 0.58, "unenhanced_sommerfeld_coefficient_mJ_per_K2_per_mol_of_atoms": 1.37, "density_g_per_cm3": 14.24, "volume_Å3_per_atom": 14.43, "magnetic_order": "none", "formation_energy_with_spin_orbit_eV_per_atom": -0.856, "band_gap_with_spin_orbit_eV": 0.0, "states_at_fermi_level_with_spin_orbit_per_eV_per_atom": 0.56, "dimensions_of_bonding": 3, "is_polar": false, "nearest_neighbours_Å": {"Ti–Rh": 2.69, "Rh–Pt": 2.71, "Pt–Pt": 2.73}, "neighbours": {"Ti": "6 Rh (2 at 2.69, 2 at 2.70 and 2 at 2.75 Å) and 6 Pt (4 at 2.74 and 2 at 2.76 Å) [cuboctahedron]", "Rh1": "4 Ti at 2.69 Å, 4 Pt at 2.72 Å and 4 Rh at 2.74 Å [cuboctahedron]", "Rh2": "8 Pt at 2.74 Å and 4 Ti at 2.75 Å [cuboctahedron]", "Rh3": "4 Ti at 2.70 Å, 4 Pt at 2.71 Å and 4 Rh at 2.74 Å [cuboctahedron]", "Pt1": "4 Pt at 2.73 Å, 4 Rh at 2.74 Å and 4 Ti at 2.76 Å [cuboctahedron]", "Pt2": "6 Rh (2 at 2.71, 2 at 2.72 and 2 at 2.74 Å), 2 Pt at 2.73 Å and 4 Ti at 2.74 Å [cuboctahedron]"}, "shortest_distances_of_other_pairs_Å": {"Ti–Ti": 3.75}, "lowest_mixture_of_other_formulas": [{"formula": "TiRh2Pt", "space_group": "P4/mmm", "share_of_atoms": 0.5, "formation_energy_eV_per_atom": -0.817, "structure_is_from": "Alexandria"}, {"formula": "TiRhPt2", "space_group": "P4/mmm", "share_of_atoms": 0.5, "formation_energy_eV_per_atom": -0.897, "structure_is_from": "Alexandria"}], "energy_above_that_mixture_meV_per_atom": -5}, "structure": {"cell": {"a": 3.866, "b": 3.896, "c": 7.664}, "sites": [["Ti", "2q", 0, 0, 0.2446], ["Rh", "1b", 0.5, 0, 0], ["Rh", "1d", 0.5, 0, 0.5], ["Rh", "1e", 0, 0.5, 0], ["Pt", "1g", 0, 0.5, 0.5], ["Pt", "2t", 0.5, 0.5, 0.2481]], "relaxed_in": "r²SCAN", "before_relaxation": {"source": "a calculated one from the Alexandria database", "space_group": "Pmmm", "cell": {"a": 3.896, "b": 3.924, "c": 7.728}, "sites": [["Ti", "2q", 0, 0, 0.245], ["Rh", "1b", 0.5, 0, 0], ["Rh", "1d", 0.5, 0, 0.5], ["Rh", "1e", 0, 0.5, 0], ["Pt", "1g", 0, 0.5, 0.5], ["Pt", "2t", 0.5, 0.5, 0.2482]]}}, "notes_on_the_results": {"notes": ["The relaxed crystal is itself among the listed phases, one from Alexandria.", "No lower state came from starting with parallel or opposed spins."]}, "run_times": {"relaxation_and_ground_state": ["The learned potential PET-MAD, first guess at the structure, which DFT may not use (8 atoms): 16 s on 4 vCPUs (AMD EPYC).", "r²SCAN single point, 11 runs (8 atoms): from 8 s (294 k-points, light settings) to 20 s (800 k-points) on 4 vCPUs (AMD EPYC), summing to 2.5 min.", "r²SCAN single point, 2 runs (16 atoms, spin-polarised, light settings): 13 s (150 k-points) and 18 s (160 k-points) on 16 vCPUs (AMD EPYC).", "r²SCAN relaxation, 2 runs (8 atoms): 8 s (320 k-points, 5 steps) and 11 s (800 k-points, 3 steps) on 16 vCPUs (AMD EPYC).", "r²SCAN single point with band energies (8 atoms, 392 k-points, bands at 330 k-points): 9 s on 16 vCPUs (AMD EPYC).", "r²SCAN single point with density of states (8 atoms, 160 k-points, 1,280-point k-mesh for the density of states): 19 s on 4 vCPUs (AMD EPYC).", "r²SCAN+SOC single point with density of states (8 atoms, 160 k-points, 1,280-point k-mesh for the density of states): 27 s on 16 vCPUs (AMD EPYC).", "Together these used 35 vCPU-minutes."]}}